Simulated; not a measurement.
{"formula": "WO3", "space_group": "P2_1/c", "property": "relaxed structure and ground state", "method": {"name": "optB88-vdW", "program": "VASP 6.6.1", "in_general": "The crystal is relaxed with density functional theory in VASP, a plane-wave PAW code, using optB88-vdW, a nonlocal van der Waals functional, with spin. DFT starts from a learned potential's guess (PET-MAD or PET-OMat) where that lies near the starting structure, and from the starting structure too where the guess goes far. A few collinear magnetic orders are tried wherever a moment survives, and the relaxation keeps the starting symmetry unless such an order lowers it. All this is at 0 K, for perfectly ordered crystals, without zero-point energy, spin–orbit coupling or a Hubbard U. VASP gives the energies, forces and stresses, and our own optimiser moves the atoms and the cell, with the stress corrected for the finite cutoff."}, "structure": {"cell": {"a": 7.47, "b": 7.423, "c": 10.55, "beta": 133.64}, "sites": [["W", "4e", 0.0464, 0.0146, 0.2794], ["W", "4e", 0.4849, 0.5089, 0.7178], ["O", "4e", 0.019, 0.2459, 0.7211], ["O", "4e", 0.208, 0.0347, 0.995], ["O", "4e", 0.2187, 0.0416, 0.5068], ["O", "4e", 0.2839, 0.5425, 0.289], ["O", "4e", 0.2934, 0.5413, 0.7901], ["O", "4e", 0.4932, 0.745, 0.2063]], "relaxed_in": "optB88-vdW", "starting_structure": "a measured one from the Crystallography Open Database", "before_relaxation": {"space_group": "P2_1/c", "cell": {"a": 7.306, "b": 7.54, "c": 10.527, "beta": 133.06}, "sites": [["W", "4e", 0.0269, 0.0353, 0.2807], ["W", "4e", 0.4606, 0.5269, 0.7141], ["O", "4e", 0.0219, 0.2432, 0.7318], ["O", "4e", 0.2088, 0.016, 0.9944], ["O", "4e", 0.2219, 0.0383, 0.5046], ["O", "4e", 0.2813, 0.5364, 0.2839], ["O", "4e", 0.2919, 0.535, 0.7894], ["O", "4e", 0.4992, 0.7395, 0.2152]]}}, "values": {"volume_Å3_per_atom": 13.23, "density_g_per_cm3": 7.27, "formation_energy_eV_per_atom": -2.379, "band_gap_eV": 1.78, "least_direct_gap_eV": 1.78, "magnetic_order": "none"}, "measured": ["Measured at an unlisted temperature: a = 7.306 Å, b = 7.540 Å, c = 10.527 Å and β = 133.06° (Loopstra and Rietveld, Acta Crystallographica B 25, 1420, 1969; COD 2106382). The relaxed volume is 0.1% smaller. In the measured cell, the relaxed fractional coordinates put every atom within 0.22 Å of its measured place."], "notes_on_the_results": {"notes": ["Relaxed WO₃: space group P2_1/c, 32 atoms in the primitive cell, 13.23 Å³ per atom, 7.27 g/cm³", "Neighbours: W1 and W2 have 6 O at 1.79 to 2.13 Å [WO₆ octahedron, uneven bonds, angles 79 to 101°]. O1 and O6 have 2 W at 1.84 to 2.01 Å (155° apart). O2, O3, O4 and O5 have 2 W (1 at 1.79 to 1.82 and 1 at 2.05 to 2.13 Å) (153 to 158° apart). The shortest W–W distance is 3.75 Å.", "DFT ends in this structure both from the starting structure and from a learned potential's guess.", "Formation energy: −2.379 eV per atom, from bcc W (space group Im-3m) and O₂ molecules.", "Magnetism: no moments survive from a start with parallel spins.", "Band gap (optB88-vdW): 1.78 eV, direct, at Γ. The valence bands are as high at a point near k = (0.17, 0, −0.19), to within 0.01 eV. Here k is in the reciprocal axes of the conventional cell."]}, "run_times": {"this_calculation": ["The learned potential PET-MAD, first guess at the structure, which DFT may not use (32 atoms): 19 s on 4 vCPUs (Intel Xeon).", "VASP, optB88-vdW single point, 3 runs (32 atoms): from 3.3 min (48 k-points) to 50 min (16 k-points, spin-polarised, light settings) on 32 vCPUs, summing to 72 min.", "The learned potential PET-OMat, finite-difference Hessian to precondition DFT's relaxation, 2 runs (32 atoms): 13 to 14 s each on 4 vCPUs (Intel Xeon).", "VASP, optB88-vdW relaxation, 2 runs (32 atoms): 25 min (16 k-points, 14 steps) and 30 min (8 k-points, 23 steps) on 32 vCPUs (AMD EPYC).", "VASP, optB88-vdW single point with band energies (32 atoms, 3×3×3 k-mesh, bands at 71 k-points): 5.9 min on 32 vCPUs (AMD EPYC).", "Together these used 71 vCPU-hours."]}}